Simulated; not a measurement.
{"step": "TiBr4* → TiBr3* + Br*", "covered_by": "Si*, 12 in the cell, or 8.8 a nm²", "face": "C54-TiSi₂(111)", "about": "Part of a network of reactions for the thermal atomic layer deposition of TiSi2 on itself. The slab was cut from the crystal at rev-vdW-DF2's lattice (a = 4.805, b = 8.267, c = 8.541 Å), and is 6.9 Å thick, with its lowest 42% of atoms held and Si outermost. In rev-vdW-DF2 it had the lowest surface energy of 26 endings of 9 low-index faces that aren't polar, each in its smallest cell, at chemical potentials midway between those of the film's equilibria with its two neighbouring solids. In rev-vdW-DF2's tests of this slab with Cl, CO and an adatom, a finer k-mesh than the energies' moved an energy of adsorption by up to 0.01 eV (1.1%), a wider cell (where the site was the same) by 0.006 eV (0.5%), and more held layers by 0.04 eV (3.5%), where the percentages are of those energies' mean size. The film is taken to be this form of the crystal, though it may grow in another, or be amorphous.", "method": "Plane-wave PAW DFT in our DFT code. rev-vdW-DF2 made the structures and vibrations, from starts that learned potentials proposed, and r²SCAN+rVV10, optB88-vdW and RPBE are single points on those structures. optB88-vdW is close kin to rev-vdW-DF2, so their agreement shows little. RPBE has no dispersion, so it binds large fragments too weakly, to the slab and to each other. A star marks what is adsorbed. Energies are electronic, with no zero-point energy unless they say so. PET-MAD ran with D3 dispersion. The slab is Ti24Si48, with its lowest 30 atoms held, in a cell of 1.36 nm² by 25 Å, with a dipole correction. Its k-mesh is 2×2 shifted for structures and 3×3 for energies, which are extrapolated from a Gaussian smearing of 0.2 eV. Each energy had a search for lower electronic states. rev-vdW-DF2's also tested for a magnet, and the other methods have spin only where it found one. In a bond or a structure the slab's atoms are marked (s) and the layer's (l), and z is from the slab's highest atom under the layer alone. Atoms count as bonded within 1.22 times the sum of their covalent radii plus 0.1 Å, and hollows of different stacking aren't told apart. Wavenumbers are with the slab held still, so by the reduced mass the stretch of a bond to one of its atoms is too low, by up to about half where that atom is much the lighter. The layer is held still too, so the stretch of a heavy atom's bond to one of its light atoms can be several times too low. The layer serves as the surface. Its atoms stay near their places in the lowest arrangement found in which all touch the slab, and none of the slab's moves by over about 1.8 Å. Each energy is taken against that layer alone. Whatever the equation names is added to the whole layer. Whether such a layer would form, or last at a process's temperature, isn't tested here. Each reactant and product is at its lowest found, in a cell of its own with the whole layer.", "the_layer_alone_in_rev-vdW-DF2": {"copies_by_their_bonds": {"Si to 4 Si and 2 Ti": 6, "Si to 2 Si and 1 Ti": 6}, "contacts_of_bonding_length_between_copies": {"Si–Si": 12}, "it_rebuilds_the_face": "It moves atoms of the slab by up to about 1.2 Å."}, "search": "The learned potential PET-MAD began 18 scans and 40 guesses with the bonds half made, and refined the lowest. DFT tried 3 of its lowest paths, and a lower one may exist. Moves between sites are taken to be faster than the step.", "known_errors": ["Against 15 barriers of small molecules on Ru, Rh, Ir and NiAl, derived from measurements (three are those of functionals that match molecular beams, one of them RPBE), the mean absolute error was 0.41 eV (46% of the mean size) in rev-vdW-DF2, 0.50 (55%) in r²SCAN+rVV10, 0.35 (39%) in optB88-vdW and 0.16 (18%) in RPBE. On average rev-vdW-DF2 put the 7 from the gas 0.56 eV (77%) too low, the 5 splittings on the surface 0.29 eV (31%) too low and the 3 recombinations 0.28 eV (22%) too high. In rev-vdW-DF2, 29 differences between them of over 0.2 eV (0.87 on average) were 58% off, and 86% had the right sign. So rev-vdW-DF2 missed our pass mark (0.2 eV and 25%, with differences under 50% off and 85% right in sign). RPBE met it. Trends between faces are barely tested. No measured case had a halogen, a precursor or a large ligand, or was on Mo or a silicide.", "In all 26 whole reactions that were checked against tabulated enthalpies (of metal halides, carbonyls and RuO₄), all four methods put the way from the gaseous precursor to the film too far uphill, by a mean 1.6 to 1.9 eV a molecule (47% to 57% of the mean size). Their spread doesn't show this error, and how it's shared among the steps is unknown.", "That check is of clean faces. Among spectators only two values were checked, water's binding among O on Ru and CO's barrier to burning among O on Rh (with 0.44 of a layer, against the measured 0.5), and the mean absolute error was 0.18 eV (20% of the mean size) in rev-vdW-DF2, 0.33 (37%) in r²SCAN+rVV10, 0.18 (21%) in optB88-vdW and 0.27 (30%) in RPBE. These are too few for a pass.", "A lower arrangement may exist. A fragment that is no step's reactant has seldom had such a start.", "Of 161 random states and tops on covered faces, a search twice as long from another seed found one lower by over 0.1 eV for 29 (18%), by 1.12 eV at most, and only a higher one for 25. It found one for 1 of the 2 that had none.", "In 14 random cases with no spin in the narrower cells, VASP's r²SCAN+rVV10 gave the saddles' heights over their two ends within 0.008 eV of this program's on average (1.0% of their mean size), and 0.04 eV at worst."], "outcome": "The top is a saddle that was converged on DFT's forces, with a negative curvature along its mode. DFT relaxations from its two sides gave the structures before and after it. Those could stop at 0.05 eV/Å, so either may be a shelf and no true minimum.", "top_above_the_reactants_eV": {"covered": {"rev-vdW-DF2": 0.3, "r²SCAN+rVV10": 0.28, "optB88-vdW": 0.32, "RPBE": 0.43, "range": "0.15 eV, 45% of their mean size (0.04 eV without RPBE)"}, "clean": {"rev-vdW-DF2": 0.22, "r²SCAN+rVV10": 0.26, "optB88-vdW": 0.23, "RPBE": 0.14}}, "top_above_the_free_molecule_eV": {"covered": {"rev-vdW-DF2": -0.38, "r²SCAN+rVV10": -0.4, "optB88-vdW": -0.48, "RPBE": 0.83, "range": "1.31 eV, 251% of their mean size (0.10 eV without RPBE)", "signs": "differ, but only by RPBE's"}, "clean": {"rev-vdW-DF2": -0.77, "r²SCAN+rVV10": -0.71, "optB88-vdW": -0.75, "RPBE": 0.68}}, "rise_of_the_top_from_the_clean_face_eV": {"rev-vdW-DF2": 0.4, "r²SCAN+rVV10": 0.31, "optB88-vdW": 0.28, "RPBE": 0.15, "range": "0.25 eV, 88% of their mean size (0.12 eV without RPBE)", "signs": "agree"}, "rates": {"about": "By transition-state theory, at kT/h over the highest in free energy of the top and the two sides, with no tunnelling, diffusion or count of equivalent paths. Where two fragments meet, a constant is per site, and is to be multiplied by both coverages. The adsorbate's atoms vibrate harmonically on a rigid slab, with imaginary modes and those under 50 cm⁻¹ raised to that, which understates the entropy of what is loosely bound. They leave out the layer's own vibrations and the entropy of its arrangements. The products apart have no energy here, so no rise to them is counted.", "°C": [200, 300, 400], "forward": {"rev-vdW-DF2_zero_point_change_to_the_top_eV": -0.01, "rev-vdW-DF2_prefactor_over_the_top_at_300_°C_per_s": "2.6e+12", "log10_rate_constant_per_s": {"rev-vdW-DF2": [9.3, 9.9, 10.3], "r²SCAN+rVV10": [9.5, 10.0, 10.4], "optB88-vdW": [9.1, 9.7, 10.1], "RPBE": [7.9, 8.7, 9.3], "range": [1.6, 1.3, 1.1], "range_without_RPBE": [0.4, 0.3, 0.3]}}, "from_the_gas": {"about": "Of an ideal gas that is trapped at every collision, and then either leaves or takes this step, on 15 sites a nm².", "collisions_per_site_and_s_at_10_Pa": [4200.0, 3800.0, 3500.0], "log10_chance_per_collision": {"rev-vdW-DF2": [-0.9, -1.3, -1.6], "r²SCAN+rVV10": [-0.6, -1.1, -1.4], "optB88-vdW": [-0.2, -0.6, -0.9], "RPBE": [-13.6, -11.9, -10.6], "range": [13.4, 11.3, 9.7], "range_without_RPBE": [0.7, 0.7, 0.7]}}}, "in_rev-vdW-DF2": {"apart": {"TiBr4*": "Ti to 1 Si", "Br*": "Br to 1 Si"}, "along_the_path": {"before": {"eV_against_the_top_on_the_structures_mesh": -0.21, "parting_Ti1–Br2_Å": 2.45, "bonded": "Ti to 1 Si"}, "top": {"eV_against_the_top_on_the_structures_mesh": 0.0, "parting_Ti1–Br2_Å": 2.82, "bonded": "Ti to 1 Si; Br to 1 Si"}, "after": {"eV_against_the_top_on_the_structures_mesh": -0.38, "parting_Ti1–Br2_Å": 4.87, "bonded": "Ti to 2 Si; Br to 1 Si"}}, "at_the_top": {"bonds_to_the_slab_Å": {"Ti1–Si(l)": [2.61], "Br2–Si(l)": [2.54]}, "own_bonds_Å": {"Ti1–Br2": 2.82, "Ti1–Br3": 2.38, "Ti1–Br4": 2.35, "Ti1–Br5": 2.39}, "bader_charge_e": -0.29, "bader_charges_e": {"Ti1": 1.65, "Br2": -0.54, "Br3": -0.49, "Br4": -0.43, "Br5": -0.47}, "work_function_eV": {"the_layer_alone": 5.03, "with_it": 5.38}, "wavenumbers_cm-1": "46i 17 26 28 46 53 62 69 78 90 120 144 263 308 351", "structure_Å": "Ti1 0.00 0.00 3.38; Br2 -1.05 2.60 3.04; Br3 -2.19 -0.73 3.95; Br4 1.23 0.99 5.11; Br5 1.16 -2.09 3.29; Si(l) 1.16 0.34 1.06; Si(l) -1.89 3.91 1.03"}}, "notes": ["In RPBE the reactant lies above the free molecule at this structure, so barriers and rates from that state mean little there."], "doubts": ["Some of these results are doubtful; see the notes after them."], "notes_on_the_results": {"doubts": ["In rev-vdW-DF2 1 of 5 starts of TiBr4* on the clean face didn't stay as they were. The lowest of those became TiBr3* + Br*, 0.01 eV below the given state, which may be short-lived."]}, "run_times": ["a search for a fragment's layers with the learned potential PET-MAD (102 atoms): 2,171 s on 16 vCPUs (AMD EPYC).", "anneals by molecular dynamics, and relaxations with a learned potential, and not DFT (84 atoms): 143 s on one shared H100.", "relaxations with a learned potential, and not DFT (84 atoms): 1 s on one shared H100.", "rev-vdW-DF2 relaxation of a slab in our DFT code, 2 runs (84 atoms): 62 to 68 s each on 16 vCPUs (AMD EPYC).", "rev-vdW-DF2 single point on a slab in our DFT code, with a search for lower electronic states, 4 runs (84 to 89 atoms): 19 to 446 s each on 16 vCPUs (AMD EPYC).", "a search for a fragment's poses with the learned potential PET-MAD (89 atoms): 663 s on 16 vCPUs (AMD EPYC).", "a search for a step's saddles with the learned potential PET-MAD (89 atoms): 877 s on 16 vCPUs (AMD EPYC).", "rev-vdW-DF2 search for a saddle and its ends in our DFT code, with the learned potential PET-MAD choosing the steps (89 atoms): 918 s on 16 vCPUs (Intel Xeon).", "r²SCAN+rVV10 single point on a slab in our DFT code, with a search for lower electronic states, 2 runs (84 to 89 atoms): 120 to 125 s each on 16 vCPUs (AMD EPYC).", "optB88-vdW single point on a slab in our DFT code, with a search for lower electronic states, 2 runs (84 to 89 atoms): 53 to 71 s each on 16 vCPUs (Intel Xeon).", "RPBE single point on a slab in our DFT code, with a search for lower electronic states, 2 runs (84 to 89 atoms): 41 to 77 s each on 16 vCPUs (AMD EPYC, Intel Xeon).", "rev-vdW-DF2 force constants of an adsorbate by finite differences in our DFT code (89 atoms): 514 s on 16 vCPUs (AMD EPYC)."]}